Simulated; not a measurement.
{"formula": "BiAu5S4", "space_group": "P-1", "property": "point defect", "of": {"defect": "Bi vacancy"}, "method": {"name": "r²SCAN supercell at one k-point, searched from several starting structures in PBEsol, corrected for its size, and set against HSE06's band edges", "program": "VASP 6.6.1, with our DFT code for the band edges and the permittivity, and pydefect 0.10.1 for the correction"}, "notes": ["The remaining notes are on the crystal's structure and ground state.", "Without spin–orbit coupling, the gap in r²SCAN of a compound of Pb, Bi or Po can be far wider than the real one, as it is in PbTe and Bi₂Te₃.", "With spin–orbit coupling a gap in r²SCAN is usually too narrow, so it needn't be nearer the real one than the gap without."], "caution": "Some of these results are doubtful; see the notes after them.", "values": {"stable_charges": null, "transition_levels": null, "formation_energy_with_fermi_level_at_valence_band_top_eV": null, "formation_energy_with_fermi_level_in_mid_gap_eV": null}, "structure": {"cell": {"a": 4.277, "b": 7.689, "c": 7.667, "alpha": 109.27, "beta": 96.96, "gamma": 90.89}, "sites": [["Bi", "1a", 0, 0, 0], ["Au", "1c", 0, 0.5, 0], ["Au", "2i", 0.2082, 0.7959, 0.478], ["Au", "2i", 0.4187, 0.4876, 0.7404], ["S", "2i", 0.1388, 0.2259, 0.7845], ["S", "2i", 0.4557, 0.7966, 0.7627]], "relaxed_in": "r²SCAN", "starting_structure": "a calculated one from the Alexandria database"}, "ground_state": {"method": "r²SCAN", "program": "our DFT code", "energy_above_hull_meV_per_atom": 98, "magnetic_order": "none"}, "notes_on_the_results": {"notes": ["Charges from +1 to −3 were calculated, in a supercell of 50 atoms whose images lie 10.3 Å apart. There, at one mean-value k-point, away from Γ, VASP relaxed 13 defect structures with PBEsol, and then, with r²SCAN, the best at each charge that the defect held. A relaxation stops, often at its first step in the second functional, once it is predicted to gain under 4 meV more in the first or 8 meV in the second, and that gain is counted. One that runs out of steps may have up to 50 meV left. The size correction (after Kumagai and Oba) uses a static permittivity taken as 16 to 64 by axis. In our DFT code's perturbation theory with r²SCAN a polar vibration is too near zero in frequency to fix the permittivity, and that vibration is taken as real and very soft. That functional gives this crystal a direct gap of only 0.48 eV, so the permittivity is a rough one, from a coarse k-mesh that avoids the points of high symmetry.", "The band edges are HSE06's, by our DFT code, 0.6 eV apart. Aligned by the mean electrostatic potential, HSE06's valence-band top lies 0.31 eV below r²SCAN's, and its conduction-band bottom 0.13 eV above r²SCAN's, whose gap is 0.20 eV with the supercell's settings. Spin–orbit coupling is left out, and may narrow that gap by up to about 1 eV. Unless it is said below, a deep level stays put while those edges move, so its depth changes by that edge's shift.", "The defect's levels aren't settled, since at a charge of −3 the whole cell rearranged. Started from the same rearrangement, the perfect supercell gains nothing that matters in PBEsol, so the rearrangement is the defect's own, and reaches too far for this cell.", "These further numbers aren't settled. A state at a charge of −3 isn't counted, since the whole cell rearranged. r²SCAN has only that state, and so no level. The formation energy in mid-gap is then −0.54 eV, under the conditions of growth that favour the defect most.", "The remaining notes are on the crystal's structure and ground state.", "Spin–orbit coupling takes the ground state's density of states at the Fermi level from 0.00 to 0.03 per eV per atom."], "on_the_method": {"known_error": "This sort of defect wasn't checked systematically, but donors' levels deeper than 0.1 eV were 0.4 eV from measured ones on average, and anion vacancies' 0.6 eV; formation energies were 0.5 eV off for Schottky and Frenkel pairs, nearly all in halides, and a like calculation of neutral oxygen vacancies was 0.8 eV off."}}, "run_times": {"this_property": ["Our DFT code, r²SCAN single point (10 atoms, 48 k-points): 9 s on 4 vCPUs (AMD EPYC).", "Our DFT code, HSE06 single point with band energies, 3 runs (10 atoms, 72 k-points): from 3.5 min (bands at 3 k-points) to 7.4 min (bands at 15 k-points) on 16 vCPUs (AMD EPYC), summing to 16 min.", "Our DFT code, r²SCAN single point with band energies (10 atoms, 84 k-points, bands at 4 k-points): 14 s on 4 vCPUs (AMD EPYC).", "Our DFT code, r²SCAN DFPT permittivity and Born charges with their ground state (10 atoms, 45 k-points): 88 s on 16 vCPUs (AMD EPYC).", "Our DFT code, r²SCAN DFPT Γ-point phonons with their ground state (10 atoms, 45 k-points): 37 s on 16 vCPUs (AMD EPYC).", "pydefect, finite-size charge corrections, 14 runs: 2 to 4 s each on 4 vCPUs, summing to 34 s.", "Its runs, timed or not, include those on the perfect crystal, and any on an element, but not those behind its hull of competing phases."]}}